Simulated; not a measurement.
{"formula": "LiMgCoF6", "space_group": "P4_2nm", "property": "refractive index and optical absorption", "method": {"name": "r²SCAN+U by independent particles, moved to HSE06's gap, without excitons, local fields, phonons or spin–orbit coupling", "program": "dft", "known_error": "We have no test on magnets, and in our tests on 54 other crystals with direct gaps over 1.2 eV, it missed the refractive index measured below the gap by 3% on average."}, "notes": ["In a magnet one shift for all transitions is crude, and those within an ion's own shell, which colour many such crystals, are missing.", "The onsets share the error of HSE06's gap. In our tests on 44 magnetic insulators of 3d metals, HSE06 missed the measured gap, mostly an edge of absorption, by 0.7 eV on average, and was usually too wide.", "The remaining notes are on the crystal's structure and ground state.", "In our tests on five chlorides and bromides, the gap in r²SCAN with a U was up to 1.5 eV too narrow. We have tested no fluoride, whose gap may be several eV too narrow.", "r²SCAN+U can choose the wrong magnetic order, or give one to a crystal that really has none."], "caution": "Some of these results are doubtful; see the notes after them.", "values": {"refractive_index_at_long_wavelengths": 1.52, "electronic_permittivity": 2.3, "refractive_index_at_589_nm": 1.54, "birefringence_at_long_wavelengths": 0.005, "birefringence_at_589_nm": 0.005, "abbe_number": 33, "onset_of_direct_absorption_at_1_per_μm_eV": 4.3, "onset_above_band_gap_eV": 0.01, "onset_of_direct_absorption_at_10_per_μm_eV": 5.05, "direct_absorption_at_589_nm_per_μm": 0, "efficiency_of_an_ideal_solar_cell_0.5_μm_thick_by_direct_absorption_percent": 0.0}, "structure": {"cell": {"a": 4.579, "c": 9.088}, "sites": [["Li", "2a", 0, 0, 0], ["Mg", "2a", 0, 0, 0.338], ["Co", "2a", 0, 0, 0.6708], ["F", "4c", 0.1946, 0.1946, 0.5083], ["F", "4c", 0.198, 0.198, 0.8311], ["F", "4c", 0.2097, 0.2097, 0.1746]], "relaxed_in": "r²SCAN+U (U = 2.3 eV on Co)", "starting_structure": "a calculated one from the Alexandria database"}, "ground_state": {"method": "r²SCAN+U", "program": "dft", "energy_above_hull_meV_per_atom": 5, "magnetic_order": "antiferromagnetic"}, "notes_on_the_results": {"notes": ["Every transition is moved up by 1.64 eV, which makes the least direct gap 4.29 eV, as in HSE06. That is also its band gap.", "The transition across r²SCAN+U's least direct gap is weak: its Kane energy 2|p|²/m is 0.01 eV, as a mean over polarisations (0.00 across c and 0.04 along c). That is summed over the 2 transitions within about 0.03 eV of the lowest. No transition at that point up to 3.0 eV higher has a mean Kane energy of 1 eV.", "Some polarisation reaches 1 per μm at 4.29 eV, and at 4.52 eV all of them do, a spread of 0.23 eV. By axis, it is first reached at 4.39 eV across c and 4.29 eV along c. In between, the strongest absorption falls back to 0.55 per μm, at 4.48 eV.", "Up to 11 eV, the mean ε₂, smoothed by 0.1 eV, has peaks of 2.1 at 5.4 eV, 0.94 at 6.1 eV, 1.9 at 8.0 eV and 0.61 at 9.1 eV.", "The order of its spins splits polarisations that the given structure makes alike, so the spread of the onsets is unsure, and the birefringence may owe something to that order."]}, "run_times": {"this_property": ["HSE06 single point with band energies (36 atoms, 45 k-points, bands at 7 k-points, spin-polarised): 2.6 min on 32 vCPUs (Intel Xeon).", "r²SCAN+U single point with independent-particle optics (36 atoms, 108 k-points, 255 bands, k·p interpolation between the k-points, spin-polarised): 3.9 min on 16 vCPUs (Intel Xeon).", "r²SCAN+U single point with independent-particle optics (36 atoms, 108 k-points, 1 k-point for the optics, 72 empty bands, spin-polarised): 2.4 min on 16 vCPUs (Intel Xeon).", "Together these used 3.1 vCPU-hours."]}}